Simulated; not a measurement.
{"formula": "Ta3TeIBr6", "space_group": "P3m1", "property": "refractive index and optical absorption", "method": {"name": "r²SCAN+rVV10 by independent particles, moved to HSE06's gap, without excitons, local fields, phonons or spin–orbit coupling", "program": "dft", "known_error": "In our tests on 54 crystals with direct gaps over 1.2 eV, it missed the refractive index measured below the gap by 3% on average, while Abbe numbers were about a quarter too high, and absorption near the edge was often only half the measured."}, "notes": ["Local fields would lower the index and the absorption most for light polarised perpendicular to its layers. In our tests on four layered semiconductors, that index less the one within the layers was 0.2 to 0.6 too high, so a large birefringence may be half the real one, and a small one many times too small or of the wrong sign. If p, d or f levels of Te and I form a band edge, spin–orbit coupling mixes them, which can brighten a weak or forbidden transition, though not one that parity forbids.", "The onsets share the error of HSE06's gap. We have no test on such crystals, and in our tests on other compounds of early transition metals HSE06 was usually wider than the measured gap, mostly an edge of absorption, by 0.4 to 1.0 eV."], "caution": "Some of these results are doubtful; see the notes after them.", "values": {"refractive_index_at_long_wavelengths": 2.63, "electronic_permittivity": 6.93, "refractive_index_at_589_nm": 2.61, "refractive_index_at_589_nm_by_polarisation": {"across c": 2.4, "along c": 2.98}, "birefringence_at_long_wavelengths": 0.231, "birefringence_at_589_nm": 0.577, "abbe_number": null, "onset_of_direct_absorption_at_1_per_μm_eV": 1.46, "onset_above_band_gap_eV": 0.0, "onset_of_direct_absorption_at_10_per_μm_eV": 1.89, "direct_absorption_at_589_nm_per_μm": 2.4, "efficiency_of_an_ideal_solar_cell_0.5_μm_thick_by_direct_absorption_percent": 30.2}, "structure": {"cell": {"a": 7.236, "c": 6.779}, "sites": [["Ta", "3d", 0.1339, 0.8661, 0], ["Te", "1a", 0, 0, 0.3132], ["I", "1b", "1/3", "2/3", 0.7589], ["Br", "3d", 0.5, 0.5, 0.2023], ["Br", "3d", 0.8324, 0.1676, 0.753]], "relaxed_in": "r²SCAN+rVV10", "starting_structure": "a calculated one, made by putting other elements into a structure from the Materials Project or the Crystallography Open Database and relaxing it with the learned potential PET-OMat"}, "ground_state": {"method": "r²SCAN+rVV10", "program": "dft", "energy_above_hull_meV_per_atom": 0, "magnetic_order": "none"}, "notes_on_the_results": {"notes": ["Every transition is moved up by 0.56 eV, which makes the least direct gap 1.46 eV, as in HSE06. That is also its band gap.", "The transition across r²SCAN+rVV10's least direct gap, at M, is weak: its Kane energy 2|p|²/m is 0.08 eV, as a mean over polarisations (0.13 across c and 0.00 along c). The first transition at that point whose mean Kane energy is 1 eV or more lies 2.42 eV higher.", "The polarisations' onsets lie close together: their spread, from where one reaches 1 per μm to where all do, is 0.05 eV.", "Up to 8 eV, the mean ε₂, smoothed by 0.1 eV, has 6 peaks, of which the lowest in energy and the most prominent are 2.2 at 1.7 eV, 2.6 at 2.7 eV, 7.8 at 4.0 eV and 7.5 at 5.7 eV.", "Light of 589 nm lies above the direct gap, so the index there is the real part of a complex one, which we haven't tested and which can change fast with the wavelength. The mean index rises by 0.1183 from 656 to 486 nm, for an Abbe number of 13.6, which doesn't count, since the crystal absorbs at or near those wavelengths.", "Sunlight (AM1.5G) offers 30.6 mA/cm² above the band gap of 1.46 eV, of which a film 500 nm thick on a mirror, with no reflection at its front, absorbs 28.4. With only the radiative loss of a perfect absorber with that gap, a film's efficiency would be 30.2%.", "The remaining notes are on the crystal's structure and ground state.", "At its size, the gap in r²SCAN+rVV10 is typically 20 to 40% too narrow, by our tests, and can be under half the real one."]}, "run_times": {"this_property": ["HSE06 single point with band energies (11 atoms, 4×4×4 k-mesh, bands at 3 k-points): 32 s on 16 vCPUs (AMD EPYC).", "r²SCAN+rVV10 single point with independent-particle optics (11 atoms, 150 k-points, 127 bands, k·p interpolation between the k-points): 44 s on 4 vCPUs (AMD EPYC).", "r²SCAN+rVV10 single point with independent-particle optics (11 atoms, 150 k-points, 1 k-point for the optics, 33 empty bands): 26 s on 4 vCPUs (AMD EPYC).", "Together these used 13 vCPU-minutes."]}}